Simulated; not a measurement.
{"formula": "GdMg3", "space_group": "Fm-3m", "property": "surface energy and work function", "of": {"face": "(1 1 1)", "termination": "half a plane of Mg, with Mg at 1.06 Å and Gd at 2.11 Å beneath it as cut"}, "method": {"name": "r²SCAN on a slab", "program": "dft", "known_error": "In our r²SCAN tests on four faces of Fe and Ni, work functions were 0.25 to 1.0 eV too low, and Fe's mean surface energy matched measurement; other magnets' are untested."}, "notes": ["The slab was started in the crystal's magnetic order, and no other was tried at the face.", "The surface stress is rough: in our test on one face of a metal, it went from 0.8 to 1.9 N/m with the mesh and the thickness.", "The moments are sizes, for each element's outermost atoms, however deep those lie. Each is within a sphere whose radius is about 0.4 of its atom's shortest bond, so a change in that bond at the face changes the value by that alone.", "The cut leaves half of one plane on each side, and a face that ends in a whole plane can have very different values.", "The cut breaks 30.0 Mg–Mg (3.16 to 3.67 Å) and 21.4 Gd–Mg (3.17 to 3.67 Å) bonds per nm², for the two new faces together.", "The slab is bare and stoichiometric. A learned potential (PET-OMat, with Tb for Gd) chose its cut and starting positions, from which r²SCAN relaxed it. A reconstruction may have been missed, and no other thickness was tried.", "The remaining notes are on the crystal's structure and ground state.", "A real form can lie above another if it is made at high pressure or temperature. DFT can also misrank two forms, as r²SCAN puts rutile above anatase, and hcp Co above bcc.", "r²SCAN can choose the wrong magnetic order in a metal."], "caution": "The crystal's structure or ground state is in some doubt; see the notes after the results.", "values": {"surface_energy_J_per_m2": 1.12, "work_function_eV": 3.81, "tensile_surface_stress_averaged_over_directions_N_per_m": 0.5, "outer_atoms_move_out_from_slab_middle_A": {"Mg": -0.29}, "moment_within_spheres_of_topmost_atoms_μB": {"Gd": 7.42}, "their_moment_within_spheres_in_the_crystal_μB": {"Gd": 7.43}}, "structure": {"cell": {"a": 7.333}, "sites": [["Gd", "4a", 0, 0, 0], ["Mg", "4b", 0.5, 0.5, 0.5], ["Mg", "8c", 0.25, 0.25, 0.25]], "relaxed_in": "r²SCAN", "starting_structure": "a measured one from the Crystallography Open Database", "slab": {"atoms": 32, "thickness_A": 16.9, "surface_cell": {"a": 5.19, "b": 8.99, "gamma": 90.0}}}, "ground_state": {"method": "r²SCAN", "program": "dft", "energy_above_hull_meV_per_atom": 17, "magnetic_order": "antiferromagnetic"}, "notes_on_the_results": {"notes": ["Another cut of this face gives 1.12 J/m², as the mean of its two sides.", "The remaining notes are on the crystal's structure and ground state.", "The crystal lies 17 meV per atom above another structure of this formula, one built by analogy with a form of TmMg₃, in space group Pm-3m.", "In its magnetic order, a distortion strains the crystal by up to 0.3%, which is averaged out in the structure that is given."]}, "run_times": {"this_property": ["The learned potential PET-OMat, first guess at the structure, which DFT may not use (8 atoms): 8 s on 4 vCPUs (AMD EPYC).", "The learned potential PET-OMat, screening and relaxations of candidate slabs, 3 runs (at most 96 atoms): from 25 s (1 face) to 63 s (8 faces) on 16 vCPUs (AMD EPYC), summing to 1.9 min.", "r²SCAN relaxation in a fixed cell, 4 runs (spin-polarised, cell with vacuum): from 37 s (16 atoms, 49 k-points, 4 steps) to 1.8 min (32 atoms, 35 k-points, 5 steps) on 16 vCPUs (AMD EPYC), summing to 4.2 min.", "r²SCAN single point, 8 runs (spin-polarised): from 15 s (8 atoms, 968 k-points) to 2.9 min (32 atoms, 77 k-points, cell with vacuum) on 16 vCPUs (AMD EPYC), summing to 10 min.", "Together these used 4.4 vCPU-hours.", "These runs were for 4 cuts of its faces together."]}}